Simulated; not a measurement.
{"formula": "C32H28N4NiO8", "space_group": "P-1", "property": "relaxed structure and formation energy", "method": {"name": "r²SCAN+rVV10", "program": "dft", "known_error": "On molecular and organic crystals with hydrogen in our tests, none with a Hubbard U, it put 14 formation energies 0.1 eV per atom below their measured enthalpies, and made volumes 5% too small, on average. Its competing phases and elements may have used one too. Put on one zero, their energies agreed within 0.13 meV per atom in nine of ten, but about one magnetic run in fifty ended in another state."}, "notes": ["The hull is built from a list of measured and predicted phases of these elements, in the same method. Most of those were relaxed by a learned potential and then loosely by DFT, which in a few left the potential's cell as it was.", "In our tests the cohesive energies of 22 transition metals missed by 0.4 eV per atom on average, and a compound carries its elements' errors in proportion.", "The formation energy leaves out zero-point energy, which matters with so much hydrogen, and in our tests those of compounds rich in N–H bonds lay 0.06 to 0.19 eV per atom below their measured enthalpies.", "An organic compound can lie far above the hull and still keep, since its bonds change only over high barriers.", "The groups are judged by their atoms' distances, and leave out bonds to metals.", "A label such as N1 counts that element's sites, in the structure's order.", "The formation energy is relative to N₂ molecules, H₂ molecules, ferromagnetic fcc Ni, graphite and O₂ molecules.", "Our list of phases has no other structure of this formula, so none was compared.", "Without a U, the gap in r²SCAN+rVV10 of a compound with moments on an open d shell can be several times too narrow.", "r²SCAN+rVV10 can choose the wrong magnetic order, or give one to a crystal that really has none."], "caution": "Some of these results are doubtful; see the notes after them.", "structure": {"cell": {"a": 7.457, "b": 10.567, "c": 10.661, "alpha": 61.64, "beta": 88.8, "gamma": 74.69}, "sites": [["N", "2i", 0.0626, 0.697, 0.6409], ["N", "2i", 0.1126, 0.1697, 0.8667], ["H", "2i", 0.0817, 0.3781, 0.4606], ["H", "2i", 0.0641, 0.7163, 0.7264], ["H", "2i", 0.139, 0.664, 0.2084], ["H", "2i", 0.0755, 0.9441, 0.6506], ["H", "2i", 0.1561, 0.3977, 0.2953], ["H", "2i", 0.1711, 0.8852, 0.2617], ["H", "2i", 0.1807, 0.4695, 0.0111], ["H", "2i", 0.1244, 0.0632, 0.1654], ["H", "2i", 0.2525, 0.1105, 0.6471], ["H", "2i", 0.3545, 0.4822, 0.6834], ["H", "2i", 0.3742, 0.0175, 0.9306], ["H", "2i", 0.4587, 0.2504, 0.0729], ["H", "2i", 0.4713, 0.7922, 0.4185], ["H", "2i", 0.4574, 0.7882, 0.1839], ["Ni", "1a", 0, 0, 0], ["C", "2i", 0.0332, 0.4086, 0.351], ["C", "2i", 0.0118, 0.3138, 0.7936], ["C", "2i", 0.0913, 0.431, 0.7252], ["C", "2i", 0.1588, 0.7574, 0.5307], ["C", "2i", 0.1773, 0.7543, 0.9336], ["C", "2i", 0.2036, 0.9464, 0.6012], ["C", "2i", 0.2649, 0.8562, 0.5355], ["C", "2i", 0.2856, 0.3947, 0.7325], ["C", "2i", 0.2995, 0.1359, 0.8717], ["C", "2i", 0.3023, 0.0396, 0.5989], ["C", "2i", 0.3207, 0.4825, 0.0063], ["C", "2i", 0.3442, 0.6233, 0.9654], ["C", "2i", 0.3911, 0.245, 0.806], ["C", "2i", 0.4258, 0.8608, 0.4696], ["C", "2i", 0.4684, 0.0459, 0.5329], ["C", "2i", 0.4757, 0.3599, 0.0409], ["O", "2i", 0.0247, 0.7616, 0.8775], ["O", "2i", 0.1804, 0.9664, 0.1668], ["O", "2i", 0.1626, 0.731, 0.4285], ["O", "2i", 0.2023, 0.8481, 0.9681]], "relaxed_in": "r²SCAN+rVV10", "before_relaxation": {"source": "a measured one from the Crystallography Open Database", "space_group": "P-1", "cell": {"a": 7.68, "b": 10.526, "c": 10.915, "alpha": 62.4, "beta": 89.16, "gamma": 74.82}, "sites": [["N", "2i", 0.0797, 0.6934, 0.6383], ["N", "2i", 0.1174, 0.1675, 0.8701], ["H", "2i", 0.0566, 0.3904, 0.446], ["H", "2i", 0.0786, 0.7174, 0.7038], ["H", "2i", 0.1031, 0.6623, 0.209], ["H", "2i", 0.1044, 0.9457, 0.6381], ["H", "2i", 0.1222, 0.4012, 0.3057], ["H", "2i", 0.1646, 0.9001, 0.2467], ["H", "2i", 0.2119, 0.4671, 0.0091], ["H", "2i", 0.2175, 0.0278, 0.1761], ["H", "2i", 0.2625, 0.1044, 0.633], ["H", "2i", 0.3501, 0.4591, 0.6859], ["H", "2i", 0.3661, 0.0315, 0.9247], ["H", "2i", 0.4668, 0.2654, 0.0641], ["H", "2i", 0.4679, 0.7974, 0.4305], ["H", "2i", 0.4834, 0.7914, 0.1882], ["Ni", "1a", 0, 0, 0], ["C", "2i", 0.0156, 0.4128, 0.3526], ["C", "2i", 0.023, 0.3123, 0.7957], ["C", "2i", 0.103, 0.4263, 0.7253], ["C", "2i", 0.1691, 0.7541, 0.5297], ["C", "2i", 0.1812, 0.7518, 0.9356], ["C", "2i", 0.2102, 0.9486, 0.5955], ["C", "2i", 0.2719, 0.8556, 0.5336], ["C", "2i", 0.2911, 0.3862, 0.7318], ["C", "2i", 0.2991, 0.1316, 0.8743], ["C", "2i", 0.3052, 0.0426, 0.5933], ["C", "2i", 0.3273, 0.4804, 0.0055], ["C", "2i", 0.3469, 0.6215, 0.9672], ["C", "2i", 0.3905, 0.2371, 0.8069], ["C", "2i", 0.4287, 0.8584, 0.4715], ["C", "2i", 0.4686, 0.0467, 0.5308], ["C", "2i", 0.4803, 0.3594, 0.0383], ["O", "2i", 0.0383, 0.7599, 0.8741], ["O", "2i", 0.17, 0.9684, 0.1659], ["O", "2i", 0.1711, 0.7274, 0.4304], ["O", "2i", 0.2, 0.8424, 0.9762]]}}, "values": {"formation_energy_eV_per_atom": -0.272, "energy_above_hull_meV_per_atom": 162, "cohesive_energy_eV_per_atom": 5.19, "band_gap_eV": 2.16, "gap_is_direct": true, "least_direct_gap_eV": 2.16, "density_g_per_cm3": 1.54, "volume_Å3_per_atom": 9.69, "magnetic_order": "ferromagnetic", "kind_of_order_is_decided_in_this_method": false, "net_moment_μB_per_formula_unit": 2.0, "covalent_groups_of_non_metals_per_formula_unit": {"C24H20N4O2": 1, "H2O": 2, "C8H4O4": 1}, "dimensions_of_bonding": 2, "is_polar": false, "nearest_neighbours_Å": {"H–O": 0.98, "N–H": 1.03, "H–C": 1.08, "C–O": 1.24, "N–C": 1.34, "C–C": 1.37, "Ni–O": 2.05}, "neighbours": {"N1": "1 H at 1.03 Å and 2 C at 1.34 and 1.45 Å (C–N–C 121°)", "N2": "2 C at 1.34 Å (118° apart) and 1 Ni at 2.06 Å", "H1, H3, H4, H5, H7, H9, H10, H11, H12, H13 and H14": "1 C at 1.08 to 1.09 Å", "H2": "1 N at 1.03 Å, facing 1 O at 1.88 Å (N–H···O 171°)", "H6": "1 O at 0.98 Å, facing 1 O at 1.77 Å (O–H···O 176°)", "H8": "1 O at 0.99 Å, facing 1 O at 1.73 Å (O–H···O 162°)", "Ni": "4 O (2 at 2.05 and 2 at 2.08 Å) and 2 N at 2.06 Å [NiO₄N₂ octahedron, angles 86 to 94°]", "C1": "2 H at 1.09 Å (108° apart), 1 N at 1.45 Å and 1 C at 1.51 Å (N–C–C 112°)", "C2 and C9": "1 H at 1.08 Å, 1 N at 1.34 Å and 1 C at 1.38 to 1.39 Å (N–C–C 122 to 123°)", "C3, C7, C12 and C15": "3 C at 1.38 to 1.51 Å", "C4": "1 O at 1.24 Å, 1 N at 1.34 Å and 1 C at 1.49 Å", "C5": "2 O at 1.26 Å (126° apart) and 1 C at 1.50 Å", "C6, C8, C10, C11, C13, C14 and C16": "1 H at 1.08 to 1.09 Å and 2 C at 1.37 to 1.41 Å (C–C–C 119 to 121°)", "O1 and O3": "1 C at 1.24 to 1.26 Å", "O2": "2 H at 0.98 and 0.99 Å (108° apart) and 1 Ni at 2.08 Å", "O4": "1 C at 1.26 Å and 1 Ni at 2.05 Å (C–O–Ni 127°)"}, "lowest_mixture_of_other_formulas": [{"formula": "C", "share_of_atoms": 0.438}, {"formula": "NH3·H2O", "space_group": "Pbca", "share_of_atoms": 0.384, "formation_energy_eV_per_atom": -0.675}, {"formula": "H2O", "space_group": "R-3", "share_of_atoms": 0.164, "formation_energy_eV_per_atom": -1.067, "structure_is_from": "the Materials Project"}, {"formula": "Ni", "share_of_atoms": 0.014}], "energy_above_that_mixture_meV_per_atom": 162}, "measured": ["Measured at an unlisted temperature: a = 7.680 Å, b = 10.526 Å, c = 10.915 Å, α = 62.40°, β = 89.16° and γ = 74.82° (Zhao et al., CrystEngComm, 2020; COD 7240025). The relaxed volume is 5.5% smaller. In the measured cell, the relaxed fractional coordinates put every atom but H within 0.14 Å of its measured place, and every H within 0.70 Å. A measured place of H is often rough, above all where it was found with X-rays, which hardly see H and put it too near the atom that it is bonded to.", "Measured: volume 10.26 Å³/atom (296 K, diffraction)."], "notes_on_the_results": {"notes": ["DFT reaches this structure both by itself and after a learned potential has taken the relaxation's first steps. No distortion of lower symmetry was looked for, except any that an order of spins or orbitals brings, so the crystal may be unstable against one.", "Its volume ends 6% smaller than in the measured structure from which it began. The calculation leaves out thermal and zero-point expansion.", "The strongest bonds, judged by their lengths, form layers, and the shortest contact between those is H–O at 1.77 Å. Between atoms other than H it is O–O at 2.75 Å.", "The magnetic order is undecided, since the lowest states are too close to rank with confidence. The spins lie 7.5 Å or more apart and hardly couple, so they would be paramagnetic at all but the lowest temperatures.", "The band gap is direct, at the zone-boundary point k = (0, 0, 0.5). Both edges of the gap belong to the majority spin. The valence bands are as high at the zone-boundary point k = (0, 0.5, 0), to within 0.01 eV. Here k is in the reciprocal axes of the conventional cell."]}, "run_times": {"relaxation_and_ground_state": ["The learned potential PET-OMat, first guess at the structure, which DFT may not use (73 atoms): 57 s on 4 vCPUs (AMD EPYC).", "r²SCAN+rVV10 single point, 17 runs: from 10 s (73 atoms, 12 k-points, light settings) to 72 s (73 atoms, 64 k-points, spin-polarised) on 16 vCPUs (AMD EPYC), summing to 6.2 min.", "r²SCAN+rVV10 relaxation, 5 runs (spin-polarised): from 26 s (73 atoms, 18 k-points, 2 steps) to 1.9 min (146 atoms, 32 k-points, 2 steps) on 16 vCPUs, summing to 6.0 min.", "r²SCAN+rVV10 single point with band energies, 2 runs (73 atoms, 64 k-points, spin-polarised): 58 s (bands at 23 k-points) and 95 s (bands at 64 k-points) on 16 vCPUs (AMD EPYC).", "Together these used 4.0 vCPU-hours."]}}